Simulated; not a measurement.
{"formula": "La3Ru3Zn", "space_group": "P2_1/m", "property": "relaxed structure and formation energy", "method": {"name": "r²SCAN", "program": "dft", "known_error": "On alloys and other crystals with few anions or none in our tests, it missed measured formation enthalpies by 0.05 eV per atom and volumes by 1.5% on average. Its competing phases and elements may have used any of our builds. Put on one zero, their energies agreed within 0.13 meV per atom in nine of ten, but about one magnetic run in fifty ended in another state."}, "notes": ["DFT took every step of the relaxation. No distortion of lower symmetry was looked for, except any that an order of spins or orbitals brings, so the crystal may be unstable against one.", "The hull is built from a list of measured and predicted phases of these elements, in the same method. Most of those were relaxed by a learned potential and then loosely by DFT, which in a few left the potential's cell as it was.", "In our tests the cohesive energies of 22 transition metals missed by 0.4 eV per atom on average, and a compound carries its elements' errors in proportion.", "The states at the Fermi level are averaged over about 0.1 eV.", "A label such as La1 counts that element's sites, in the structure's order.", "The formation energy is relative to double hcp La, hcp Ru and hcp Zn.", "Our list of phases has no other structure of this formula, so none was compared."], "caution": "Some of these results are doubtful; see the notes after them.", "values": {"formation_energy_eV_per_atom": -0.247, "energy_above_hull_meV_per_atom": 68, "cohesive_energy_eV_per_atom": 4.84, "band_gap_eV": 0.0, "states_at_fermi_level_per_eV_per_atom": 0.6, "unenhanced_sommerfeld_coefficient_mJ_per_K2_per_mol_of_atoms": 1.42, "density_g_per_cm3": 8.31, "volume_Å3_per_atom": 22.42, "magnetic_order": "none", "list_of_orders": [{"order": "spins opposed in 2/3 of the Ru2–Ru2 pairs at 4.38 Å and half at 4.70 Å (0.2 μB on Ru)", "energy_meV_per_magnetic_atom": -1.6}, {"order": "parallel spins (0.2 μB on Ru)", "energy_meV_per_magnetic_atom": 0}, {"order": "spins opposed in none of the Ru2–Ru2 pairs at 4.38 Å and all at 4.70 Å (0.2 μB on Ru)", "energy_meV_per_magnetic_atom": 1.1}, {"order": "no moments", "energy_meV_per_magnetic_atom": 2.8}], "dimensions_of_bonding": 3, "is_polar": false, "nearest_neighbours_Å": {"Ru–Zn": 2.6, "Ru–Ru": 2.62, "La–Ru": 2.73}, "neighbours": {"La1": "7 Ru at 2.83 to 3.33 Å, 2 Zn at 3.32 Å and 6 La (2 at 3.61, 2 at 3.71 and 2 at 3.88 Å)", "La2": "6 Ru at 2.73 to 3.38 Å, 3 Zn (1 at 3.34, 1 at 3.35 and 1 at 3.53 Å) and 6 La at 3.60 to 3.94 Å", "Ru1": "2 Ru at 2.62 Å and 7 La (3 at 2.82 to 2.83 and 4 at 3.27 to 3.38 Å)", "Ru2": "2 Zn at 2.60 and 2.72 Å, 2 Ru at 2.62 and 3.00 Å and 6 La at 2.73 to 3.33 Å", "Zn": "4 Ru (2 at 2.60 and 2 at 2.72 Å) and 8 La at 3.32 to 3.53 Å [distorted icosahedron]"}, "lowest_mixture_of_other_formulas": [{"formula": "La5Ru3Zn2", "space_group": "I2_13", "share_of_atoms": 0.714, "formation_energy_eV_per_atom": -0.392, "structure_is_by_analogy": true}, {"formula": "LaRu", "space_group": "P6_3/mmc", "share_of_atoms": 0.143, "formation_energy_eV_per_atom": -0.244, "structure_is_from": "OQMD"}, {"formula": "Ru", "share_of_atoms": 0.143}], "energy_above_that_mixture_meV_per_atom": 68}, "structure": {"cell": {"a": 4.393, "b": 13.232, "c": 5.807, "beta": 111.59}, "sites": [["La", "2e", 0.0578, 0.25, 0.0456], ["La", "4f", 0.3092, 0.101, 0.6049], ["Ru", "2e", 0.8168, 0.25, 0.4359], ["Ru", "4f", 0.4276, 0.5861, 0.8192], ["Zn", "2a", 0, 0, 0]], "relaxed_in": "r²SCAN", "before_relaxation": {"source": "a calculated one from the Alexandria database", "space_group": "Cmcm", "cell": {"a": 4.326, "b": 10.842, "c": 13.558}, "sites": [["La", "4c", 0, 0.0227, 0.25], ["La", "8f", 0, 0.3041, 0.1026], ["Ru", "4c", 0, 0.7251, 0.25], ["Ru", "8f", 0, 0.4113, 0.5885], ["Zn", "4a", 0, 0, 0]]}}, "notes_on_the_results": {"notes": ["The crystal's relaxation began in space group Cmcm with 14 atoms in the primitive cell, and didn't keep that symmetry.", "Started from a learned potential's guess instead, DFT relaxes the crystal into another form, which isn't clearly lower.", "This is the lowest state found from 23 collinear starts. The list's distances and energies, per Ru, are from rougher runs with fewer k-points, on the structure relaxed from parallel spins. With the two compared states relaxed and with the full k-points, this state lies 16.9 meV per Ru below parallel spins."]}, "run_times": {"relaxation_and_ground_state": ["The learned potential PET-MAD, first guess at the structure, which DFT may not use (14 atoms): 15 s on 4 vCPUs (AMD EPYC).", "r²SCAN single point, 18 runs (14 atoms): from 24 s (96 k-points, light settings) to 96 s (96 k-points, spin-polarised, light settings) on 4 vCPUs (Intel Xeon), summing to 20 min.", "r²SCAN single point, 22 runs: from 12 s (14 atoms, 288 k-points) to 2.2 min (28 atoms, 160 k-points, spin-polarised) on 16 vCPUs, summing to 15 min.", "r²SCAN relaxation, 6 runs: from 19 s (14 atoms, 180 k-points, 2 steps) to 14 min (28 atoms, 160 k-points, spin-polarised, 16 steps) on 16 vCPUs, summing to 30 min.", "r²SCAN single point with band energies (14 atoms, 140 k-points, bands at 244 k-points): 24 s on 16 vCPUs (AMD EPYC).", "Together these used 14 vCPU-hours."]}}